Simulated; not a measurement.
{"formula": "Li2CuHgF6", "space_group": "P2_1/c", "property": "relaxed structure and formation energy", "method": {"name": "r²SCAN", "program": "dft", "known_error": "On oxides and halides in our tests, it missed measured formation enthalpies by 0.07 eV per atom and volumes by 1% on average. Its competing phases and elements may have used any of our builds. Put on one zero, their energies agreed within 0.13 meV per atom in nine of ten, but about one magnetic run in fifty ended in another state."}, "notes": ["A learned potential took the relaxation's first steps, and DFT finished it. No distortion of lower symmetry was looked for, except any that an order of spins or orbitals brings, so the crystal may be unstable against one.", "The values with spin–orbit coupling rest on a further run, with no atom moved and the spins started along c. All the others leave it out.", "The hull is built from a list of measured and predicted phases of these elements, in the same method. Most of those were relaxed by a learned potential and then loosely by DFT, which in a few left the potential's cell as it was.", "In our tests the cohesive energies of 22 transition metals missed by 0.4 eV per atom on average, and a compound carries its elements' errors in proportion.", "A label such as F1 counts that element's sites, in the structure's order.", "The formation energy is relative to bcc Li, fcc Cu, solid Hg and F₂ molecules.", "Our list of phases has no other structure of this formula, so none was compared.", "Its gap is called direct or indirect in the zone of the magnetic cell, which is twice as large as the crystal's primitive cell and folds its bands.", "r²SCAN can choose the wrong magnetic order, or give one to a crystal that really has none."], "caution": "Some of these results are doubtful; see the notes after them.", "structure": {"cell": {"a": 5.263, "b": 5.318, "c": 9.468, "beta": 119.64}, "sites": [["Li", "4e", 0.2769, 0.0037, 0.7487], ["Cu", "2a", 0, 0, 0], ["Hg", "2d", 0.5, 0, 0.5], ["F", "4e", 0.0345, 0.1869, 0.4154], ["F", "4e", 0.2391, 0.6374, 0.4196], ["F", "4e", 0.4, 0.1579, 0.2504]], "relaxed_in": "r²SCAN", "before_relaxation": {"source": "a calculated one from the Alexandria database", "space_group": "P2_1/c", "cell": {"a": 5.375, "b": 5.416, "c": 9.684, "beta": 119.36}, "sites": [["Li", "4e", 0.2729, 0.0055, 0.7466], ["Cu", "2a", 0, 0, 0], ["Hg", "2d", 0.5, 0, 0.5], ["F", "4e", 0.0385, 0.1877, 0.419], ["F", "4e", 0.2325, 0.6371, 0.4167], ["F", "4e", 0.4051, 0.154, 0.2568]]}}, "values": {"formation_energy_eV_per_atom": -2.257, "energy_above_hull_meV_per_atom": 49, "cohesive_energy_eV_per_atom": 3.54, "band_gap_eV": 1.79, "gap_is_direct": true, "least_direct_gap_eV": 1.79, "density_g_per_cm3": 5.65, "volume_Å3_per_atom": 11.52, "magnetic_order": "antiferromagnetic", "kind_of_order_is_decided_in_this_method": true, "net_moment_μB_per_formula_unit": 0.0, "formation_energy_with_spin_orbit_eV_per_atom": -2.251, "band_gap_with_spin_orbit_eV": 1.77, "dimensions_of_bonding": 3, "is_polar": false, "nearest_neighbours_Å": {"Li–F": 1.88, "Cu–F": 1.9, "Hg–F": 2.27}, "neighbours": {"Li": "4 F (1 at 1.88, 2 at 1.90 and 1 at 1.91 Å) [LiF₄, with angles of 94 to 131°]", "Cu": "6 F (2 at 1.90, 2 at 1.91 and 2 at 2.41 Å) [CuF₆ octahedron, uneven bonds, angles 84 to 96°]", "Hg": "6 F (2 at 2.27, 2 at 2.31 and 2 at 2.39 Å) [HgF₆ octahedron, angles 80 to 100°]", "F1": "1 Cu at 1.90 Å, 1 Li at 1.90 Å and 1 Hg at 2.39 Å", "F2": "1 Li at 1.88 Å, 1 Cu at 1.91 Å and 1 Hg at 2.27 Å", "F3": "2 Li at 1.90 and 1.91 Å (136° apart), 1 Hg at 2.31 Å and 1 Cu at 2.41 Å"}, "shortest_distances_of_other_pairs_Å": {"Li–Hg": 3.11, "Li–Cu": 3.35, "Li–Li": 3.54, "Cu–Hg": 3.74}, "lowest_mixture_of_other_formulas": [{"formula": "CuHgF4", "space_group": "I4/mcm", "share_of_atoms": 0.6, "formation_energy_eV_per_atom": -1.729, "structure_is_by_analogy": true}, {"formula": "LiF", "space_group": "Fm-3m", "share_of_atoms": 0.4, "formation_energy_eV_per_atom": -3.171, "structure_is_from": "the Materials Project"}], "energy_above_that_mixture_meV_per_atom": 49}, "notes_on_the_results": {"notes": ["The lowest orders that were compared lie within 1 meV per magnetic atom of each other, so in this method the crystal would order only below about 10 K, if at all, unless other pairs of spins couple more strongly.", "Through its 4 F, Li shares corners with 2 Li (Li–F–Li 136°), 4 Cu and 4 Hg. Through its 6 F, Cu shares corners with 8 Li and 6 Hg. Through its 6 F, Hg shares corners with 8 Li and 6 Cu.", "Without a U, the gap in r²SCAN of a compound with moments on an open d shell can be several times too narrow."]}, "run_times": {"relaxation_and_ground_state": ["The learned potential PET-MAD, first guess at the structure, which DFT may not use (20 atoms): 19 s on 4 vCPUs (AMD EPYC).", "r²SCAN single point, 6 runs (20 atoms): from 10 s (36 k-points, light settings) to 35 s (48 k-points, spin-polarised) on 4 vCPUs (Intel Xeon), summing to 2.1 min.", "r²SCAN single point, 10 runs (spin-polarised): from 7 s (20 atoms, 36 k-points, light settings) to 65 s (40 atoms, 96 k-points) on 16 vCPUs (Intel Xeon), summing to 3.0 min.", "r²SCAN relaxation (20 atoms, 48 k-points, spin-polarised, 6 steps): 13 s on 16 vCPUs (Intel Xeon).", "r²SCAN single point with band energies, 3 runs (40 atoms, spin-polarised): from 37 s (18 k-points, bands at 12 k-points) to 94 s (96 k-points, bands at 137 k-points) on 16 vCPUs, summing to 2.9 min.", "r²SCAN+SOC single point with band energies (40 atoms, 18 k-points, bands at 12 k-points): 43 s on 16 vCPUs (Intel Xeon).", "Together these used 2.0 vCPU-hours."]}}